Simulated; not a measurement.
{"material": "amorphous Sr₀.₈Hf₀.₂O₁.₂ on 4H-SiC", "family": "amorphous insulators on GaN and silicon carbide", "design": {"channel": "4H-SiC", "host": "Sr", "guest": "Hf", "share": 0.2, "nitrogen": 0}, "what": "one cell of amorphous Sr₀.₈Hf₀.₂O₁.₂", "formula": "Hf9Sr36O54", "method": "Quenched from the melt with the learned potential PET-MAD, which also gave the vibrations, and relaxed with its cell in r²SCAN (our DFT code). The gap with vibrations is from one snapshot, so its difference from the gap at rest is noisy. A gap is at Γ. It passes over one filled level for every 20 anions, and up to as many empty ones that are spread over fewer than ten atoms. Our DFT code is version 0.2.0, and VASP is version 6.6.1, in our patched build r10. PET-MAD gives forces in two ways, as the gradient of its energy and by a quicker direct prediction, which needn't agree with it. This cell was quenched with the gradient, and the glasses in the method's own check against measurements with the direct forces. The optical permittivity is from r²SCAN in VASP.", "check_against_measurements": {"summary": "Barriers for holes were compared with 18 photoemission values from three groups, mostly of simple oxides on GaN. A change of insulator within one group's values was 0.63 eV off, against 1.03 eV for predicting no change, but among the metal oxides alone it was hardly better than predicting no change. Barriers for electrons failed the same check (1.6 eV off, no better than no change), and oxynitrides, the interface's own dipole and the other properties are unchecked.", "properties": {"barrier for holes": {"bar": "missed, with an error in a change of 0.63 eV, where 0.5 was allowed and predicting no change gives 1.03", "least_change_taken_as_resolved": "0.65 eV"}}, "failed": {"barrier for electrons": "an error in a change of 1.63 eV, against a bar of 0.50 and 1.60 for predicting no change"}}, "known_limit": "Against 12 measured cases on GaN and SiC, ten of this method's conduction edges were within about 0.8 eV, as often high as low. MgO's was about 3 eV too low, and that of an oxide of Al and Ti 1.5 eV too high. So a change in the barrier for electrons between insulators was no better than predicting none.", "caveats": ["By our own rule, a cell is partly crystallised if its cations' strongest Bragg peak is over half a perfect crystal's. Glassy ones have 0.15 to 0.4 of it, and some lie between.", "The hybrid's gaps of these glasses can miss those of real films by about 2 eV either way. Silica's is 9.9 eV against a measured 8.9 (Afanas'ev and Stesmans, 2000), and MgO's barriers on GaN are 2.3 eV for holes and 0.1 for electrons, against a measured 1.2 and 2.8 (Supardan and colleagues, 2019)."], "quench_ps": 13.8, "partly_crystallised": false, "density_g_cm3": 5.212, "optical_permittivity_zz": 3.344, "gap_ev": {"r2scan": 2.878, "hse06": 3.821, "dielectric_dependent_pbe0": 4.966, "dielectric_dependent_pbe0_with_vibrations": 4.748}, "cations": {"Hf": {"anions_around": 5.333, "median_bond_angstrom": 2.054}, "Sr": {"anions_around": 5.5, "median_bond_angstrom": 2.515}}, "largest_force_left_ev_angstrom": 0.025, "structure_from_learned_potential": {"lattice_angstrom": [[12.171, 0.0, 0.0], [0.0, 12.171, 0.0], [0.0, 0.0, 12.171]], "sites_fractional": [["O", 0.4338, 0.626, 0.5508], ["Hf", 0.5045, 0.245, 0.7515], ["Sr", 0.7323, 0.0965, 0.218], ["O", 0.1023, 0.1486, 0.8486], ["O", 0.0925, 0.3563, 0.7375], ["Sr", 0.0488, 0.2263, 0.2287], ["O", 0.5449, 0.8292, 0.4854], ["Hf", 0.2641, 0.3928, 0.2764], ["Sr", 0.9949, 0.9011, 0.7368], ["O", 0.5891, 0.2857, 0.8844], ["Sr", 0.7339, 0.7631, 0.7868], ["O", 0.6554, 0.3248, 0.4464], ["Sr", 0.465, 0.5909, 0.2319], ["O", 0.2751, 0.3886, 0.4626], ["O", 0.353, 0.2684, 0.8455], ["Sr", 0.3011, 0.1545, 0.4637], ["O", 0.8563, 0.9199, 0.8751], ["O", 0.9689, 0.2721, 0.0481], ["Sr", 0.0788, 0.6204, 0.3019], ["O", 0.1262, 0.0343, 0.1256], ["Sr", 0.4471, 0.3597, 0.0158], ["Sr", 0.9584, 0.7439, 0.0106], ["O", 0.3397, 0.9877, 0.0126], ["O", 0.6174, 0.9524, 0.1032], ["Sr", 0.6183, 0.3615, 0.258], ["O", 0.6011, 0.2257, 0.1249], ["O", 0.4875, 0.0795, 0.7828], ["O", 0.7805, 0.1212, 0.5327], ["Sr", 0.9645, 0.5035, 0.802], ["Sr", 0.9814, 0.0714, 0.9835], ["Hf", 0.932, 0.0963, 0.4932], ["Sr", 0.7624, 0.0766, 0.753], ["O", 0.28, 0.759, 0.9776], ["O", 0.1401, 0.8049, 0.1701], ["O", 0.9524, 0.937, 0.4747], ["O", 0.09, 0.4163, 0.2812], ["O", 0.6205, 0.0749, 0.3857], ["Sr", 0.5482, 0.0992, 0.9827], ["O", 0.9674, 0.7052, 0.753], ["O", 0.7524, 0.7246, 0.4582], ["O", 0.9322, 0.6542, 0.1754], ["Sr", 0.7874, 0.612, 0.2967], ["Hf", 0.6223, 0.1847, 0.5128], ["O", 0.7527, 0.4591, 0.1566], ["Sr", 0.4971, 0.8984, 0.6837], ["Sr", 0.8472, 0.363, 0.476], ["Hf", 0.7586, 0.9244, 0.0157], ["O", 0.4669, 0.2112, 0.5639], ["Sr", 0.4702, 0.6053, 0.763], ["Sr", 0.2891, 0.076, 0.8245], ["O", 0.9296, 0.5346, 0.413], ["Sr", 0.1433, 0.324, 0.9444], ["O", 0.2362, 0.5683, 0.6903], ["O", 0.8687, 0.4611, 0.6334], ["Sr", 0.0899, 0.4288, 0.4957], ["Sr", 0.2765, 0.8035, 0.3155], ["O", 0.6574, 0.2313, 0.6742], ["O", 0.955, 0.0842, 0.6711], ["O", 0.4316, 0.3947, 0.2782], ["O", 0.8698, 0.9467, 0.1278], ["Sr", 0.4731, 0.8071, 0.0148], ["Sr", 0.5142, 0.9231, 0.3072], ["O", 0.2191, 0.1571, 0.6457], ["Sr", 0.2851, 0.3732, 0.6801], ["O", 0.6487, 0.6214, 0.6543], ["Hf", 0.074, 0.1998, 0.6943], ["O", 0.019, 0.2399, 0.5227], ["Sr", 0.6975, 0.4302, 0.7228], ["Hf", 0.2025, 0.8923, 0.0412], ["Sr", 0.6819, 0.5761, 0.0138], ["Hf", 0.2814, 0.6773, 0.5809], ["Sr", 0.7596, 0.2972, 0.9979], ["Sr", 0.894, 0.6466, 0.5685], ["O", 0.4839, 0.4089, 0.6986], ["O", 0.3341, 0.9939, 0.3358], ["O", 0.0818, 0.5524, 0.9638], ["Sr", 0.2539, 0.5841, 0.0637], ["Sr", 0.9537, 0.4676, 0.1119], ["O", 0.4784, 0.5544, 0.025], ["O", 0.2631, 0.371, 0.1015], ["Sr", 0.0066, 0.9324, 0.265], ["O", 0.0981, 0.89, 0.9174], ["O", 0.7503, 0.0906, 0.9658], ["O", 0.1738, 0.6987, 0.4633], ["O", 0.2693, 0.5666, 0.257], ["Hf", 0.6002, 0.6764, 0.5055], ["Sr", 0.7349, 0.9177, 0.487], ["O", 0.7468, 0.7601, 0.9959], ["O", 0.2934, 0.8013, 0.6808], ["O", 0.2307, 0.2287, 0.2963], ["Sr", 0.3088, 0.1039, 0.1783], ["O", 0.7914, 0.4716, 0.8944], ["O", 0.5961, 0.567, 0.3821], ["Sr", 0.4698, 0.427, 0.4853], ["Sr", 0.1676, 0.7059, 0.8241], ["O", 0.9149, 0.1194, 0.3274], ["O", 0.6968, 0.9159, 0.6717], ["O", 0.4336, 0.7765, 0.2087], ["O", 0.5405, 0.773, 0.8293]]}, "structure_after_r2scan": {"lattice_angstrom": [[12.946, -0.098, -0.041], [-0.098, 12.3, -0.213], [-0.041, -0.213, 11.258]], "sites_fractional": [["O", 0.4434, 0.6079, 0.5143], ["Hf", 0.5064, 0.2502, 0.7668], ["Sr", 0.7529, 0.0932, 0.2254], ["O", 0.1166, 0.1665, 0.8741], ["O", 0.0957, 0.3617, 0.7427], ["Sr", 0.0626, 0.2121, 0.2577], ["O", 0.5596, 0.8179, 0.4662], ["Hf", 0.2662, 0.4071, 0.2846], ["Sr", 0.9759, 0.8908, 0.7234], ["O", 0.5786, 0.2941, 0.9166], ["Sr", 0.7124, 0.7701, 0.7626], ["O", 0.6626, 0.3253, 0.456], ["Sr", 0.4535, 0.6102, 0.2444], ["O", 0.2803, 0.4194, 0.4816], ["O", 0.362, 0.2753, 0.8609], ["Sr", 0.3165, 0.1617, 0.4715], ["O", 0.8415, 0.9132, 0.8569], ["O", 0.967, 0.2675, 0.0785], ["Sr", 0.0747, 0.6174, 0.3057], ["O", 0.1267, 0.0226, 0.1369], ["Sr", 0.4339, 0.3899, 0.0251], ["Sr", 0.9537, 0.7351, 0.9993], ["O", 0.3234, 0.9758, 0.008], ["O", 0.6214, 0.9401, 0.1015], ["Sr", 0.619, 0.3841, 0.2575], ["O", 0.6425, 0.2224, 0.1542], ["O", 0.4786, 0.0881, 0.7935], ["O", 0.7942, 0.1439, 0.5345], ["Sr", 0.9591, 0.4995, 0.8086], ["Sr", 0.9844, 0.0687, 0.9873], ["Hf", 0.9333, 0.092, 0.5052], ["Sr", 0.773, 0.0819, 0.7577], ["O", 0.2601, 0.7585, 0.9386], ["O", 0.1528, 0.7903, 0.1661], ["O", 0.942, 0.9298, 0.4991], ["O", 0.1052, 0.4136, 0.2872], ["O", 0.6342, 0.0601, 0.3954], ["Sr", 0.5666, 0.105, 0.0004], ["O", 0.9755, 0.694, 0.7541], ["O", 0.7545, 0.7143, 0.4882], ["O", 0.9374, 0.7178, 0.2167], ["Sr", 0.7854, 0.6313, 0.2843], ["Hf", 0.6325, 0.1817, 0.519], ["O", 0.7498, 0.4705, 0.1443], ["Sr", 0.5029, 0.9208, 0.6616], ["Sr", 0.8494, 0.3472, 0.4485], ["Hf", 0.7579, 0.9147, 0.0106], ["O", 0.4824, 0.2089, 0.5584], ["Sr", 0.4622, 0.6058, 0.7603], ["Sr", 0.2944, 0.0948, 0.8373], ["O", 0.9134, 0.5112, 0.3649], ["Sr", 0.1251, 0.3454, 0.978], ["O", 0.2817, 0.5722, 0.6932], ["O", 0.8834, 0.4509, 0.6154], ["Sr", 0.081, 0.4188, 0.512], ["Sr", 0.2781, 0.8275, 0.3403], ["O", 0.6553, 0.2251, 0.6951], ["O", 0.9636, 0.0916, 0.6958], ["O", 0.4283, 0.4065, 0.2659], ["O", 0.8689, 0.9429, 0.1224], ["Sr", 0.4502, 0.8071, 0.9971], ["Sr", 0.5158, 0.9283, 0.2957], ["O", 0.2213, 0.164, 0.6523], ["Sr", 0.288, 0.3797, 0.7035], ["O", 0.6323, 0.6041, 0.6603], ["Hf", 0.0841, 0.2019, 0.7073], ["O", 0.0318, 0.2231, 0.5165], ["Sr", 0.7051, 0.426, 0.6954], ["Hf", 0.1918, 0.8857, 0.0297], ["Sr", 0.6752, 0.5709, 0.9882], ["Hf", 0.2813, 0.609, 0.5161], ["Sr", 0.7575, 0.2984, 0.0005], ["Sr", 0.9163, 0.6319, 0.5514], ["O", 0.4827, 0.4041, 0.7056], ["O", 0.349, 0.0084, 0.345], ["O", 0.0532, 0.5438, 0.0056], ["Sr", 0.2281, 0.6166, 0.0712], ["Sr", 0.939, 0.4542, 0.1495], ["O", 0.4813, 0.5806, 0.0126], ["O", 0.2623, 0.4227, 0.1026], ["Sr", 0.9952, 0.9027, 0.2658], ["O", 0.0813, 0.8933, 0.9093], ["O", 0.7505, 0.085, 0.9733], ["O", 0.1158, 0.609, 0.5159], ["O", 0.2705, 0.5905, 0.3196], ["Hf", 0.6005, 0.6671, 0.5007], ["Sr", 0.7379, 0.9075, 0.4752], ["O", 0.7538, 0.7488, 0.9865], ["O", 0.2733, 0.7672, 0.5494], ["O", 0.2476, 0.2442, 0.2946], ["Sr", 0.2997, 0.0964, 0.1751], ["O", 0.7908, 0.4573, 0.8782], ["O", 0.6102, 0.5712, 0.3571], ["Sr", 0.4791, 0.414, 0.49], ["Sr", 0.1726, 0.7191, 0.7443], ["O", 0.9242, 0.1017, 0.3286], ["O", 0.6833, 0.9388, 0.6637], ["O", 0.409, 0.7872, 0.2041], ["O", 0.5297, 0.7888, 0.8033]]}, "run_times": ["r²SCAN and HSE06 on the channel's crystal in our DFT code (8 atoms): 8 s on 16 vCPUs (Intel Xeon).", "melt and quench of the insulator on the channel with PET-MAD, 10 runs (268 atoms): 705 to 1,721 s each on 16 vCPUs (AMD EPYC, Intel Xeon).", "r²SCAN relaxation of the stack in our DFT code, 10 runs (364 atoms): 323 to 505 s each on 16 vCPUs (AMD EPYC, Intel Xeon).", "melt, quench and vibrations of the glass with PET-MAD, on its energy's gradient, 6 runs (99 atoms): 3,194 to 3,495 s each on 4 vCPUs (AMD EPYC).", "r²SCAN relaxation of the glass in our DFT code, 6 runs (99 atoms): 120 to 532 s each on 16 vCPUs (AMD EPYC).", "levels of the glass in our DFT code, once with HSE06 and twice with dielectric-dependent PBE0, 6 runs (99 atoms): 328 to 472 s each on 16 vCPUs (AMD EPYC)."]}